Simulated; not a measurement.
{"formula": "Rb3Na2ReO6", "space_group": "C2/m", "property": "band gap", "method": {"name": "HSE06, without phonons or spin–orbit coupling, but for the values that name the coupling", "program": "dft", "known_error": "In our tests on 25 oxides of early transition metals to which it gave 2 to 4 eV, HSE06 missed the measured gap, mostly an edge of absorption, by 0.4 eV on average, and was usually too wide."}, "notes": ["The change that spin–orbit coupling makes to the gap is from HSE06 made self-consistent with it.", "Coordinates of k are in the reciprocal axes of the conventional cell."], "structure": {"cell": {"a": 6.511, "b": 11.657, "c": 5.763, "beta": 104.86}, "sites": [["Rb", "2a", 0, 0, 0], ["Rb", "4h", 0, 0.174, 0.5], ["Na", "4g", 0, 0.3804, 0], ["Re", "2d", 0, 0.5, 0.5], ["O", "4i", 0.3086, 0, 0.7002], ["O", "8j", 0.1616, 0.3851, 0.6973]], "relaxed_in": "r²SCAN", "starting_structure": "a calculated one from the Open Quantum Materials Database"}, "values": {"band_gap_eV": 3.64, "gap_type": "indirect", "valence_top_at": "zone-boundary point k = (0, 0, 0.5)", "conduction_bottom_at": "zone-boundary point k = (0.5, 0.5, −0.5)", "least_direct_gap_eV": 3.77, "least_direct_gap_at": "Γ", "band_gap_with_spin_orbit_eV": 3.56, "least_direct_gap_with_spin_orbit_eV": 3.7}, "ground_state": {"method": "r²SCAN", "program": "dft", "energy_above_hull_meV_per_atom": 37, "band_gap_eV": 2.65, "band_gap_with_spin_orbit_eV": 2.58, "magnetic_order": "none"}, "run_times": {"this_property": ["HSE06 single point with band energies, 2 runs (12 atoms): 12 s (3×3×3 k-mesh, bands at 2 k-points) and 19 s (45 k-points, bands at 7 k-points) on 16 vCPUs (Intel Xeon).", "HSE06+SOC single point with band energies (12 atoms, 3×3×3 k-mesh, bands at 2 k-points): 78 s on 16 vCPUs (Intel Xeon).", "Together these used 29 vCPU-minutes."]}}